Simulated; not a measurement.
{"formula": "InSnBi2", "space_group": "P4/mmm", "property": "Bader charges", "method": {"name": "r²SCAN+rVV10, with Bader's analysis of the density", "program": "our DFT code", "known_error": "In our tests on over 100 crystals, our DFT code's and VASP's mean charges of an element differed by 0.01 e in the median, and by about 0.3 e at most, in perchlorates, where our DFT code's match a calculation with all the electrons."}, "notes": ["A Bader charge is not an oxidation state: in a salt it's usually smaller, and in an alloy it also counts how the atoms share the space.", "Our own script averages the atoms' charges, and gives any maximum of the density on a bond between two like atoms of a non-metal or metalloid to those atoms.", "Electrons between the atoms, as in an electride, count as an atom's unless the density has a maximum there.", "The values leave out spin–orbit coupling."], "caution": "The crystal's structure or ground state is in some doubt; see the notes after the results.", "values": {"mean_charges_e": {"In": 0.22, "Sn": 0.08, "Bi": -0.15}, "mean_basin_volumes_Å3": {"In": 25.0, "Sn": 27.2, "Bi": 31.1}}, "structure": {"cell": {"a": 5.382, "c": 3.949}, "sites": [["In", "1a", 0, 0, 0], ["Sn", "1c", 0.5, 0.5, 0], ["Bi", "2e", 0, 0.5, 0.5]], "relaxed_in": "r²SCAN+rVV10", "starting_structure": "a calculated one from the Alexandria database"}, "ground_state": {"method": "r²SCAN+rVV10", "program": "our DFT code", "energy_above_hull_meV_per_atom": 161, "magnetic_order": "none"}, "notes_on_the_results": {"notes": ["The remaining notes are on the crystal's structure and ground state.", "The crystal's relaxation moved far from the starting structure."]}, "run_times": {"this_property": ["Our DFT code, r²SCAN+rVV10 single point with Bader charges (4 atoms, 1,782 k-points): 29 s on 4 vCPUs (Intel Xeon)."]}}